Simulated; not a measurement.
{"film": "amorphous In–Zn oxide (In:Zn = 5:1)", "defect": "one added H", "method": "Plane-wave PAW DFT in VASP 6.6.1, with the potentials In_d, Ga_d_GW, Zn, O and H, at 450 eV, in a periodic amorphous cell of about 72 metal atoms, made self-consistent at the one k-point (¼, ¼, ¼). Each run begins with a rough one in PBEsol, which in a charged cell gives a BRMIX warning, as it starts from neutral atoms. Every run is a single point at a structure that r²SCAN relaxed in our DFT code, in a cell that a learned potential had quenched. A defect's structure is a minimum from a search about one site. It needn't be the lowest there, nor its charge the stable one. The cell has one defect for about 100 O, and a uniform background cancels any charge. Its O are matched to the perfect film's by the least movement, which also names any vacant site, and a distance from the defect is from the nearest of that site and its H. r²SCAN and LAK are meta-GGAs, and HSE06 is a screened hybrid. A quadrupole coupling, as NMR sees it, is C_Q = eQV_zz/h, where V_zz is the largest principal value in size of the electric field gradient at the nucleus, with the atoms at rest and no spin. η is that tensor's asymmetry, from 0 to 1, and near 1 the sign of C_Q means little. Q is 2.85783 for ²H, −25.58 for ¹⁷O, 772 for ¹¹⁵In, 107 for ⁷¹Ga and 122 for ⁶⁷Zn, in mb (Pyykkö, Mol. Phys. 116, 1328, 2018), the last good to 8%. The cores are frozen, so their polarisation is left out. The atoms described are any H, any hydroxyl's O, the nearest metal to any H on metal and, where electrons are trapped, the nearby metal or pair of metals whose spheres gain most s electrons in r²SCAN. Beside an H, those must also match the metals that hold the electrons in our DFT code. If that leaves no O or no metal, the most changed one is added, which is that within 4 Å whose 1s level the defect moves most, up or down. In, Ga and Zn count as bonded to O within 2.65, 2.35 and 2.5 Å, and to H within 2.45, 2.2 and 2.25, and H to O within 1.3.", "film's_making": "The film is modelled by 7 cubic, periodic and stoichiometric cells of 174 atoms, with no surface and no hydrogen of their own. A learned potential cooled each from a melt, at 30 K/ps from 1,900 to 700 K, at no pressure. Most compositions were cooled more slowly, but those like this one then tend to crystallise. 1 more of this film's cells was dropped for beginning to crystallise. r²SCAN relaxed the cells to zero pressure, though a cube keeps a shear stress of about 1 GPa, and aged them: it put a vacancy (neutral, and +2) or a proton at each O, or a hydride beside each metal atom, relaxed, undid that and relaxed again, and kept any form that was over 0.04 eV lower with no O–O or metal–metal bond. A wider search can still find lower ones. A sputtered or ALD film isn't made so, and its structure may differ.", "known_errors": "Against PySCF's r²SCAN with all electrons in 11 small molecules, the gradients at In, Ga and Zn were on average 10 to 12% too small with the usual potentials, and 2 to 4% with semicore ones, which free the next s and p shells. With either they were about 4% too small at O, and 3% too large at H. In four cells of amorphous InGaZnO₄, semicore potentials raised In's by 10%, Ga's by 9% and Zn's by 4%. No value here is corrected for that. In five defects' cells with the usual potentials, a cutoff of 600 eV or four k-points moved an element's in r²SCAN by under 1% on average. No larger cell was tried, and no second code has repeated a film.", "lab_check": "Against seven measured couplings of Zn, Ga and O in crystalline oxides and hydroxides, r²SCAN's median miss was 20%, which misses our bar of 15%, LAK's 20% and HSE06's 18%. r²SCAN's were 20 to 26% too small at three Ga, 43% at the one Zn, and up to 17% too large at three O. With semicore potentials, which we tried afterwards, its median miss was 18%. We found none at In or H, or in a film.", "series": "Quadrupole couplings: added H atoms in amorphous In–Zn oxide (In:Zn = 5:1)", "cell": {"name": "cell 7, site 123", "atoms_with_no_defect": "In60 Zn12 O102", "side_Å": 13.26, "film's_density_g/cm³": 6.63}, "charge": "−1", "hydrogen_is": "a hydroxyl", "atoms_within_4_Å_of_the_defect_or_described_below,_by_their_numbers_in_this_cell,_xyz_in_Å": "H 174: 0.00 0.00 0.00; O 115: -0.07 -0.95 0.26; O 110: -0.68 1.45 0.53; Zn 60: 1.23 1.56 1.03; In 24: -2.05 -0.21 1.03; In 57: 1.09 -2.04 -1.12; O 169: 2.40 -0.33 -1.31; In 47: 0.88 -1.47 2.23; O 77: 2.36 0.24 1.76; O 73: -0.08 1.64 -2.62; O 123: -0.92 -0.63 2.90; O 140: -2.65 -2.08 -0.07; In 35: 1.95 1.54 -2.34; O 95: 2.28 2.50 -0.45; O 153: 0.15 -1.53 -3.06; O 80: 2.22 -2.52 0.82; In 51: 3.55 -0.86 0.35; In 6: -1.33 3.20 1.36; O 137: -0.26 -3.57 -1.04; O 141: -2.80 -0.24 -2.55; O 100: 0.86 3.23 1.88; In 0: -1.11 0.20 -3.75; In 29: -4.00 1.69 0.45", "about_this_form": ["In r²SCAN this form's highest filled level lies over the conduction edge or within 0.3 eV of it, so in a larger cell the band may take its electrons.", "Its H is bonded as at charge +1, and metals nearby trap the two further electrons. Except in Ga-rich films with no In, such forms nearly always lie over their site's form at +1 in HSE06, even with the Fermi level at the conduction edge."], "nuclei": [{"nucleus": "²H of atom 174", "is": "a hydroxyl's H", "neighbours_(and_how_many_O_each_metal_has)": "nearest O at 0.982 and 1.69 Å; its O has In at 2.11 Å (6 O), In at 2.25 Å (5 O), In at 2.26 Å (6 O)", "C_Q_MHz": {"r²SCAN": 0.236, "LAK": 0.234, "HSE06": 0.238}, "η": {"r²SCAN": 0.04, "LAK": 0.04, "HSE06": 0.04}}, {"nucleus": "¹⁷O of atom 115", "is": "a hydroxyl's O", "neighbours_(and_how_many_O_each_metal_has)": "In at 2.11 Å (6 O), In at 2.25 Å (5 O), In at 2.26 Å (6 O); H at 0.982 Å", "from_the_defect_Å": 0.98, "in_the_perfect_film": "Zn at 1.98 Å (4 O), In at 2.13 Å (5 O), In at 2.16 Å (6 O), In at 2.25 Å (6 O)", "moved_from_there_Å": 0.64, "in_the_perfect_film_in_r²SCAN": {"C_Q_MHz": 1.81, "η": 0.35}, "C_Q_MHz": {"r²SCAN": -5.11, "LAK": -5.41, "HSE06": -5.04}, "η": {"r²SCAN": 0.54, "LAK": 0.44, "HSE06": 0.58}}, {"nucleus": "¹¹⁵In of atom 29", "is": "a metal with a share of the trapped electrons", "neighbours": "O at 2.09, 2.11 and 2.15 Å; nearest metal In at 2.78 Å", "from_the_defect_Å": 4.36, "in_the_perfect_film": "O at 2.05, 2.07, 2.07, 2.10 and 2.38 Å; nearest metal In at 3.06 Å", "moved_from_there_Å": 0.66, "s_electrons_gained_in_r²SCAN": 0.17, "in_the_perfect_film_in_r²SCAN": {"C_Q_MHz": -207, "η": 0.78}, "C_Q_MHz": {"r²SCAN": 199, "LAK": 211, "HSE06": 218}, "η": {"r²SCAN": 0.81, "LAK": 0.95, "HSE06": 0.89}}, {"nucleus": "¹¹⁵In of atom 24", "is": "a metal with a share of the trapped electrons", "neighbours": "O at 2.20, 2.21, 2.23, 2.25 and 2.25 Å; nearest metal In at 2.78 Å", "from_the_defect_Å": 2.31, "in_the_perfect_film": "O at 2.05, 2.13, 2.14, 2.14 and 2.21 Å; nearest metal In at 3.26 Å", "moved_from_there_Å": 0.22, "s_electrons_gained_in_r²SCAN": 0.06, "in_the_perfect_film_in_r²SCAN": {"C_Q_MHz": 132, "η": 0.96}, "C_Q_MHz": {"r²SCAN": 196, "LAK": 201, "HSE06": 213}, "η": {"r²SCAN": 0.1, "LAK": 0.17, "HSE06": 0.11}}], "other_atoms_within_4_Å": {"columns": "the atom (and its neighbours), its distance from the defect in Å, C_Q in MHz in the perfect film in r²SCAN, the same here in r²SCAN, LAK and HSE06, and η here in r²SCAN", "rows": ["O 110 (In2Zn, was In3) 1.69 4.58 4.16 3.70 4.27 0.47", "Zn 60 (4 O) 2.24 -14.9 -21.1 -21.3 -21.9 0.54", "In 57 (6 O) 2.57 222 235 233 246 0.41", "O 169 (In4) 2.75 1.98 -2.13 -2.00 -2.24 0.64", "In 47 (6 O) 2.82 -235 -216 -213 -228 0.43", "O 77 (In3Zn) 2.95 2.87 -2.32 -2.17 -2.38 0.63", "O 73 (In3) 3.09 5.31 5.82 5.34 6.13 0.44", "O 123 (In4) 3.10 1.95 1.96 1.84 2.06 0.45", "O 140 (In4) 3.37 -3.50 -2.99 -2.88 -3.16 0.71", "In 35 (5 O) 3.41 -69 -65 -63 -68 0.20", "O 95 (In3Zn) 3.41 1.89 2.32 2.19 2.49 0.64", "O 153 (In4) 3.43 -1.30 -1.51 1.39 -1.63 0.94", "O 80 (In3Zn) 3.46 1.78 -1.12 -1.07 -1.12 0.83", "In 51 (6 O) 3.67 -160 152 151 158 0.11", "In 6 (5 O) 3.72 302 258 255 277 0.74", "O 137 (In3) 3.73 5.21 4.57 4.19 4.85 0.66", "O 141 (In3) 3.79 5.56 5.59 5.13 5.94 0.22", "O 100 (In3Zn) 3.84 1.29 -2.76 -2.60 -2.95 0.23", "In 0 (5 O) 3.91 -129 -136 -133 -144 0.47"]}, "run_times": ["r²SCAN ground state, with core levels and field gradients, in VASP, 2 runs (174 to 175 atoms): 468 to 600 s each on 16 vCPUs (AMD EPYC, Intel Xeon).", "LAK ground state, with core levels and field gradients, in VASP (175 atoms): 781 s on 16 vCPUs (AMD EPYC).", "HSE06 ground state, with core levels and field gradients, in VASP (175 atoms): 2,108 s on 16 vCPUs (Intel Xeon)."]}